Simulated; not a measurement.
{"material": "amorphous SiO₂/largely crystalline HfO₂ with an oxide layer of 75% Sr and 25% In", "family": "dipole layers between amorphous silica and largely crystalline hafnia", "design": {"dopant": "Sr", "codopant": "In", "share": 25}, "added_cations_1e14_per_cm2": {"In": 1.81, "Sr": 5.44}, "method": "Learned potentials made this structure. NEP89 quenched the two films, and PET-MAD relaxed them, and then, with every mass set to 25 u, melted the middle of the stack at 5000 K, held it at 3200 K for 4.5 ps, cooled it to 1400 K in 9 ps and then to 100 K, and relaxed it. r²SCAN at 500 eV (PAW, Γ point, dipole correction) then relaxed it for up to 12 steps, towards 0.12 eV/Å. Atoms tagged 0 stayed where the potentials put them, and those tagged 2 moved as one body. The undoped stacks' and crystalline oxides' values were calculated beforehand in the DFT code, with the same PAW files. A threshold shift is the vacuum step of a blank, which is the same stack with a layer of HfO₂, less this stack's.", "check_against_measurements": "This method missed its check: for six elements, differences between mean shifts were 0.32 V off, where 0.25 was allowed and predicting no change gives 0.44. That supports a large change's direction, and not its size. The other quantities are unchecked. No measured shift was compared for In. Measured with Sr alone, in other stacks: the most negative of five caps of unknown dose (Kirsch et al., Applied Physics Letters, 2008), whose shifts were 0.25 to 0.6 V in size (Sivasubramani et al., VLSI Symposium 2007).", "limits": "There is no silicon channel, gate metal or fixed charge, and the layer was put at the interface by hand. The potentials have no explicit long-range electrostatics. PET-MAD's energies favour large dipoles more than r²SCAN's do, so it probably exaggerates differences between layers. The slab's free faces can set its gap. The melt's height is fixed by an assumed volume for each oxide, which the added thickness mostly repeats.", "note": "This is one small glass. Its step scatters from glass to glass by 0.6 to 1.2 V, depending on the layer, so only the mean of many is a prediction. A state's shares are as the DFT code divides it among the atoms, and another division would give other shares.", "zero_of_the_shifts": "The blank only adds HfO₂ to HfO₂, which should shift nothing, yet its vacuum step lies 0.26 ± 0.05 V from that of the stack with no layer, for an unknown cause. So the zero of these shifts is unsure by about that much, and those from the blank were mostly more negative than the measured ones.", "threshold_shift_of_all_cells_V": {"mean": -1.067, "standard_error": 0.08, "cells": 127, "mean_from_the_stack_with_no_layer": -0.805}, "r2SCAN": {"vacuum_step_hafnia_less_silica_eV": -2.178, "slab_gap_eV": 2.509, "highest_filled_state_shares": {"O": 0.93, "Si": 0.04, "Hf": 0.0, "Sr": 0.02, "In": 0.0}, "lowest_empty_state_shares": {"O": 0.5, "Si": 0.0, "Hf": 0.24, "Sr": 0.0, "In": 0.25}, "threshold_shift_V": 0.589, "largest_force_left_eV_per_angstrom": 0.054, "dopants": {"In": {"effective_coordination_number": 4.33, "oxygen_bond_angstrom": 2.086, "share_of_its_oxygens_on_Si": 0.3, "share_of_its_oxygens_on_Hf": 0.8}, "Sr": {"effective_coordination_number": 4.89, "oxygen_bond_angstrom": 2.521, "share_of_its_oxygens_on_Si": 0.64, "share_of_its_oxygens_on_Hf": 0.45}}, "Si_O_Si_bridges": 41, "oxygens_on_one_Si": 14, "O_O_bonds": 0}, "structure_from_the_learned_potentials": {"cell_angstrom": [10.5, 10.5, 29.0], "elements": "O Si O O Si O O O O O O O Si Si O O Si Si O O Si O O O O O O Si Si O Si Si O Si Si Si O Si O O O Si Si O O O O O Si Si O O Si Si O O O O O O Si O O O O Si O O O O Si O O O O Hf O O Hf O O O O O O O Hf O O O O O O Hf O O O O Hf O O O Hf Hf O O Hf Hf O O O O O O O O Hf O Hf O Hf Hf O Hf O Hf O Hf O Hf Hf O Hf O O Hf O Hf Hf O O Hf O Hf O O Sr O Sr O Sr Sr Sr O Sr O In O In O O", "tags": "11101010001001110000010010011111101100010101111100010010000101001011001012222211221111222121212211221211112221111112122212222121211121212221121111111111111111111", "positions_angstrom": [[2.382, 5.655, 10.131], [1.8, 6.786, 11.14], [0.389, 1.835, 11.283], [10.174, 3.996, 5.246], [9.673, 1.904, 15.274], [6.128, 1.006, 5.724], [8.04, 1.308, 9.52], [4.032, 7.667, 8.347], [0.287, 7.834, 7.562], [8.171, 8.088, 7.912], [5.66, 1.055, 10.348], [9.475, 1.37, 5.637], [5.433, 10.312, 6.618], [3.275, 4.408, 9.583], [9.618, 8.614, 9.919], [10.143, 9.3, 12.333], [9.619, 8.668, 8.312], [2.504, 10.096, 6.88], [2.319, 4.42, 5.624], [2.261, 8.677, 6.078], [0.765, 8.012, 6.018], [6.796, 7.063, 9.888], [1.303, 0.606, 6.507], [10.314, 9.224, 5.407], [8.295, 7.336, 11.963], [5.412, 8.695, 6.301], [7.575, 3.194, 5.548], [2.477, 3.824, 13.356], [5.256, 10.268, 11.263], [4.703, 4.539, 10.373], [6.759, 7.52, 11.419], [0.826, 9.844, 15.577], [10.33, 4.076, 9.842], [4.936, 7.294, 7.043], [5.21, 4.88, 11.912], [0.919, 3.258, 10.801], [6.409, 2.52, 7.85], [6.594, 1.3, 8.912], [6.242, 6.45, 7.49], [2.369, 3.121, 10.032], [8.523, 5.543, 8.47], [9.721, 8.047, 11.454], [10.264, 0.127, 6.291], [8.55, 2.147, 14.146], [1.271, 4.098, 12.225], [4.713, 0.191, 12.72], [5.667, 6.491, 12.057], [6.476, 9.14, 11.559], [9.132, 2.937, 5.954], [0.816, 5.0, 5.878], [6.099, 10.469, 8.101], [2.022, 8.111, 10.22], [6.217, 2.586, 6.225], [9.75, 4.507, 8.344], [2.487, 7.019, 12.556], [9.269, 3.171, 7.559], [0.504, 5.069, 7.476], [4.152, 6.164, 6.167], [0.719, 6.55, 5.314], [4.166, 9.376, 10.466], [3.755, 4.588, 6.397], [3.924, 4.526, 12.888], [2.544, 9.824, 8.472], [3.454, 4.271, 7.961], [0.181, 6.722, 11.402], [7.463, 6.754, 8.483], [6.417, 3.963, 12.441], [1.309, 10.47, 17.01], [3.888, 0.28, 6.477], [4.923, 3.544, 5.899], [3.245, 8.685, 9.35], [9.679, 10.195, 7.754], [0.998, 2.692, 18.32], [2.773, 2.471, 21.734], [0.047, 2.463, 21.929], [4.177, 7.712, 22.224], [2.805, 0.714, 23.685], [8.057, 0.715, 23.685], [5.778, 6.169, 15.738], [1.426, 0.541, 19.724], [0.041, 5.959, 21.933], [8.051, 4.214, 23.7], [10.441, 3.277, 15.673], [8.819, 6.513, 17.772], [0.914, 6.381, 16.159], [5.631, 0.576, 15.984], [9.424, 4.21, 22.224], [2.801, 4.211, 23.694], [0.366, 0.708, 23.744], [9.587, 9.392, 18.23], [2.764, 5.957, 21.737], [5.556, 4.208, 16.237], [8.014, 5.957, 21.739], [8.197, 5.953, 19.577], [8.024, 2.473, 21.738], [0.047, 9.458, 21.925], [6.676, 9.909, 18.52], [6.907, 7.637, 19.74], [1.514, 2.462, 23.316], [8.054, 7.71, 23.69], [3.944, 7.768, 20.084], [5.612, 7.717, 23.754], [5.031, 4.028, 18.119], [10.49, 0.86, 18.261], [2.999, 4.633, 17.596], [9.158, 1.281, 16.735], [4.177, 4.214, 22.224], [6.766, 2.465, 23.321], [5.293, 9.462, 21.932], [3.983, 0.721, 20.061], [9.215, 4.235, 20.097], [6.168, 7.958, 16.646], [1.695, 7.925, 18.855], [3.67, 4.162, 19.994], [6.682, 4.687, 19.183], [0.362, 7.711, 23.749], [2.616, 2.302, 19.558], [5.617, 0.714, 23.746], [9.429, 7.708, 22.221], [5.61, 4.214, 23.753], [8.226, 9.303, 19.678], [4.183, 0.716, 22.22], [2.802, 7.71, 23.691], [6.761, 5.963, 23.324], [5.298, 2.466, 21.931], [5.197, 0.73, 17.867], [5.29, 5.965, 21.938], [2.723, 9.476, 19.617], [2.771, 9.461, 21.736], [2.765, 5.994, 19.238], [0.025, 7.464, 17.668], [6.307, 2.274, 18.492], [1.513, 9.458, 23.316], [10.236, 8.687, 15.904], [8.023, 9.461, 21.737], [1.217, 4.429, 16.789], [0.359, 4.209, 23.75], [9.434, 0.71, 22.219], [6.764, 9.462, 23.318], [4.025, 9.496, 18.03], [9.024, 0.833, 19.903], [1.51, 5.958, 23.32], [9.404, 7.658, 20.143], [5.421, 8.026, 18.508], [4.67, 6.199, 18.159], [4.182, 6.965, 14.956], [1.81, 0.261, 12.505], [0.893, 5.58, 18.552], [4.454, 9.324, 14.788], [7.266, 6.137, 14.61], [8.769, 0.803, 11.618], [5.308, 2.42, 14.13], [7.958, 9.601, 16.172], [2.037, 9.184, 14.707], [8.56, 4.714, 13.354], [2.093, 4.64, 14.73], [7.846, 2.75, 19.666], [2.807, 2.281, 13.602], [2.179, 6.817, 14.544], [0.167, 0.63, 14.734], [3.82, 2.241, 17.949]]}, "structure_after_r2SCAN": {"cell_angstrom": [10.5, 10.5, 29.0], "elements": "O Si O O Si O O O O O O O Si Si O O Si Si O O Si O O O O O O Si Si O Si Si O Si Si Si O Si O O O Si Si O O O O O Si Si O O Si Si O O O O O O Si O O O O Si O O O O Si O O O O Hf O O Hf O O O O O O O Hf O O O O O O Hf O O O O Hf O O O Hf Hf O O Hf Hf O O O O O O O O Hf O Hf O Hf Hf O Hf O Hf O Hf O Hf Hf O Hf O O Hf O Hf Hf O O Hf O Hf O O Sr O Sr O Sr Sr Sr O Sr O In O In O O", "tags": "11101010001001110000010010011111101100010101111100010010000101001011001012222211221111222121212211221211112221111112122212222121211121212221121111111111111111111", "positions_angstrom": [[2.258, 5.637, 9.967], [1.756, 6.756, 11.011], [0.439, 1.823, 11.186], [10.174, 3.996, 5.246], [9.654, 2.006, 14.929], [6.128, 1.006, 5.724], [8.03, 1.289, 9.526], [4.032, 7.667, 8.347], [0.287, 7.834, 7.562], [8.171, 8.088, 7.912], [5.608, 1.087, 10.295], [9.475, 1.37, 5.637], [5.433, 10.312, 6.618], [3.261, 4.435, 9.542], [9.626, 8.626, 9.916], [10.206, 9.302, 12.315], [9.619, 8.668, 8.312], [2.504, 10.096, 6.88], [2.319, 4.42, 5.624], [2.261, 8.677, 6.078], [0.765, 8.012, 6.018], [6.814, 7.051, 9.893], [1.303, 0.606, 6.507], [10.314, 9.224, 5.407], [8.298, 7.403, 11.955], [5.412, 8.695, 6.301], [7.575, 3.194, 5.548], [2.546, 3.816, 13.226], [5.257, 10.281, 11.196], [4.684, 4.701, 10.278], [6.769, 7.57, 11.396], [0.813, 9.92, 15.194], [10.334, 4.079, 9.835], [4.936, 7.294, 7.043], [5.24, 4.983, 11.796], [0.954, 3.255, 10.742], [6.409, 2.52, 7.85], [6.594, 1.3, 8.912], [6.242, 6.45, 7.49], [2.428, 3.113, 10.022], [8.523, 5.543, 8.47], [9.737, 8.07, 11.445], [10.264, 0.127, 6.291], [8.484, 2.145, 13.833], [1.3, 4.106, 12.15], [4.724, 0.228, 12.639], [5.627, 6.597, 12.026], [6.5, 9.192, 11.492], [9.132, 2.937, 5.954], [0.816, 5.0, 5.878], [6.099, 10.469, 8.101], [1.967, 8.11, 10.144], [6.217, 2.586, 6.225], [9.75, 4.507, 8.344], [2.591, 6.915, 12.343], [9.269, 3.171, 7.559], [0.504, 5.069, 7.476], [4.152, 6.164, 6.167], [0.719, 6.55, 5.314], [4.129, 9.366, 10.475], [3.755, 4.588, 6.397], [3.998, 4.507, 12.772], [2.544, 9.824, 8.472], [3.454, 4.271, 7.961], [0.16, 6.713, 11.396], [7.463, 6.754, 8.483], [6.498, 4.095, 12.224], [1.317, 10.522, 16.64], [3.888, 0.28, 6.477], [4.923, 3.544, 5.899], [3.231, 8.674, 9.332], [9.679, 10.195, 7.754], [1.012, 2.781, 17.894], [2.808, 2.575, 21.286], [0.082, 2.567, 21.481], [4.212, 7.817, 21.777], [2.84, 0.818, 23.238], [8.091, 0.819, 23.238], [5.837, 6.254, 15.404], [1.466, 0.653, 19.314], [0.076, 6.064, 21.486], [8.086, 4.318, 23.252], [10.366, 3.424, 15.258], [8.832, 6.576, 17.329], [0.896, 6.463, 15.816], [5.764, 0.685, 15.668], [9.458, 4.314, 21.777], [2.836, 4.316, 23.247], [0.401, 0.812, 23.296], [9.574, 9.501, 17.793], [2.799, 6.061, 21.289], [5.593, 4.282, 15.861], [8.049, 6.062, 21.291], [8.231, 6.042, 19.131], [8.058, 2.578, 21.291], [0.082, 9.562, 21.478], [6.668, 10.016, 18.18], [6.952, 7.719, 19.308], [1.549, 2.566, 22.869], [8.088, 7.815, 23.242], [3.973, 7.89, 19.651], [5.647, 7.822, 23.306], [5.05, 4.138, 17.722], [10.516, 0.938, 17.873], [2.992, 4.737, 17.269], [9.162, 1.422, 16.409], [4.212, 4.318, 21.776], [6.8, 2.57, 22.874], [5.328, 9.566, 21.485], [4.02, 0.82, 19.611], [9.275, 4.329, 19.656], [6.232, 8.083, 16.267], [1.747, 8.031, 18.396], [3.726, 4.257, 19.599], [6.73, 4.798, 18.745], [0.397, 7.815, 23.301], [2.649, 2.421, 19.119], [5.652, 0.818, 23.299], [9.464, 7.813, 21.774], [5.644, 4.318, 23.305], [8.241, 9.393, 19.249], [4.217, 0.82, 21.773], [2.836, 7.815, 23.244], [6.796, 6.067, 22.877], [5.333, 2.57, 21.484], [5.235, 0.849, 17.515], [5.325, 6.07, 21.49], [2.748, 9.582, 19.152], [2.806, 9.565, 21.288], [2.774, 6.101, 18.837], [0.016, 7.573, 17.289], [6.31, 2.394, 18.154], [1.548, 9.562, 22.869], [10.228, 8.762, 15.515], [8.058, 9.565, 21.289], [1.199, 4.494, 16.452], [0.394, 4.314, 23.303], [9.468, 0.814, 21.771], [6.798, 9.567, 22.871], [4.052, 9.599, 17.563], [9.064, 0.923, 19.494], [1.544, 6.062, 22.873], [9.46, 7.754, 19.684], [5.453, 8.129, 18.098], [4.726, 6.295, 17.74], [4.211, 7.072, 14.706], [1.971, 0.28, 12.226], [0.896, 5.694, 18.216], [4.414, 9.434, 14.689], [7.353, 6.209, 14.335], [8.858, 0.797, 11.568], [5.44, 2.464, 13.83], [7.965, 9.729, 15.714], [2.037, 9.266, 14.354], [8.674, 4.793, 13.082], [2.179, 4.664, 14.576], [7.924, 2.852, 19.208], [2.864, 2.277, 13.458], [2.225, 6.881, 14.298], [0.159, 0.742, 14.41], [3.839, 2.35, 17.518]]}, "run_times": ["melt and quench of 2 cells with the learned potential PET-MAD, 64 runs (161 atoms): 3,834 to 8,552 s each on 4 vCPUs (AMD EPYC).", "r²SCAN relaxation, 128 runs (161 atoms): 103 to 1,333 s each on 16 vCPUs (AMD EPYC, Intel Xeon).", "HSE06 single point, 4 runs (161 atoms): 414 to 574 s each on 16 vCPUs (AMD EPYC)."]}